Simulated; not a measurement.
{"formula": "Ca2MgAl2Si3O12", "space_group": "P1", "property": "effective masses", "method": {"name": "r²SCAN without spin–orbit coupling or phonons, as the bare bands' conductivity masses, averaged over each edge's carriers at 300 K", "program": "The DFT code and BoltzTraP2 26.3.1", "known_error": "We have no test on bands as narrow as its holes', whose masses depend strongly on the functional, and whose real carriers often hop as small polarons, while in our tests the electrons' masses of 12 semiconductors were 8% off HSE06's."}, "notes": ["A carrier's mass is the harmonic mean over directions.", "The distance to the next band is the least at one k-point, among the states within 0.1 eV of the edge.", "Coordinates of k are in the reciprocal axes of the conventional cell.", "The remaining notes are on the crystal's structure and ground state.", "The gap in r²SCAN is typically 20 to 30% too narrow, by our tests."], "values": {"electron_mass_mₑ": 0.46, "electron_masses_by_direction_mₑ": {"at 3° from [111]": 0.43, "at 8° from [01−1]": 0.48, "at 26° from the normal to the bc plane": 0.49}, "electron_density_of_states_mass_mₑ": 0.46, "effective_density_of_conduction_states_at_300_K_per_cm3": 7.8e+18, "conduction_bottom_at": "Γ", "distance_to_the_next_conduction_band_eV": 1.71, "hole_mass_mₑ": 13, "hole_masses_by_direction_mₑ": {"at 2° from [111]": 6.8, "at 13° from [1−10]": 18, "at 9° from [10−1]": 36}, "hole_density_of_states_mass_mₑ": 20, "effective_density_of_valence_states_at_300_K_per_cm3": 2.3e+21, "valence_top_at": "near k = (0.15, −0.21, 0.13)", "distance_to_the_next_valence_band_eV": 0.03}, "structure": {"cell": {"a": 5.287, "b": 6.507, "c": 6.523, "alpha": 84.25, "beta": 78.28, "gamma": 77.63}, "sites": [["Ca", "1a", 0, 0, 0], ["Ca", "1a", 0.4962, 0.3882, 0.6091], ["Mg", "1a", 0.9878, 0.6062, 0.4006], ["Al", "1a", 0.4906, 0.7883, 0.2228], ["Al", "1a", 0.5245, 0.8859, 0.6958], ["Si", "1a", 0.0259, 0.0805, 0.5061], ["Si", "1a", 0.4719, 0.3141, 0.1176], ["Si", "1a", 0.966, 0.505, 0.9318], ["O", "1a", 0.0525, 0.5889, 0.6972], ["O", "1a", 0.1278, 0.8957, 0.338], ["O", "1a", 0.2364, 0.3334, 0.98], ["O", "1a", 0.2495, 0.0851, 0.6456], ["O", "1a", 0.3882, 0.4986, 0.2795], ["O", "1a", 0.4202, 0.8016, 0.954], ["O", "1a", 0.5587, 0.0734, 0.1989], ["O", "1a", 0.5956, 0.7224, 0.4879], ["O", "1a", 0.7389, 0.3598, 0.9456], ["O", "1a", 0.7718, 0.0322, 0.6831], ["O", "1a", 0.8635, 0.676, 0.1088], ["O", "1a", 0.9261, 0.3086, 0.4015]], "relaxed_in": "r²SCAN", "starting_structure": "a calculated one from the Alexandria database"}, "ground_state": {"method": "r²SCAN", "program": "dft", "energy_above_hull_meV_per_atom": 15, "magnetic_order": "none"}, "notes_on_the_results": {"notes": ["The remaining notes are on the crystal's structure and ground state.", "Another structure of this formula, one from the Materials Project in space group P-1, lies 10 meV per atom below the crystal."]}, "run_times": {"this_property": ["r²SCAN single point with band energies, 5 runs (20 atoms, 45 k-points): from 12 s (bands at 141 k-points) to 25 s (bands at 320 k-points) on 16 vCPUs (AMD EPYC), summing to 88 s.", "r²SCAN single point with band energies (20 atoms, 45 k-points, bands at 1 k-point): 18 s on 4 vCPUs (AMD EPYC).", "BoltzTraP2, band interpolation and Boltzmann transport (20 atoms, 5 bands, 659 irreducible k-points): 12 s on 4 vCPUs (AMD EPYC).", "Together these used 25 vCPU-minutes."]}}